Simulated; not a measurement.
{"formula": "ZrTi4Mn5", "space_group": "P4/mmm", "property": "magnetocrystalline anisotropy and orbital moments", "method": {"name": "r²SCAN with spin–orbit coupling, in the projected form, by second variation, summed by tetrahedra", "program": "dft", "known_error": "On 20 ferromagnetic metals in our tests, given their measured structures and orders, it had the measured easy direction for 16 and the anisotropy constant within a factor of two for 10, but another order can reverse its sign. r²SCAN has no unique form for spins that can tilt. On 60 random magnets with small cells, in the DFT code but with smearing, older PAW data and coarser k-meshes, the spin–orbit part in its multicollinear form, which we trust less, differed from the projected form's by a median of 21%, and had the other sign for 6. In the projected form, second variation came within 10% of self-consistent runs for 56 of the 58 of those that had both."}, "notes": ["The anisotropy field is 2K/M, the magnetic hardness is √(K/μ₀M²), and the bound on the energy product is for a coercivity as large as that field.", "The anisotropy is for 0 K, and includes the dipolar energy. We haven't tested the orbital moments against measurements.", "An element's sites are numbered as they come in the structure.", "The remaining notes are on the crystal's structure and ground state.", "r²SCAN can give a metal moments that are too large, or that the real one lacks, and can choose the wrong order.", "r²SCAN's large moments on Mn made several metals' volumes over 5% too large in our tests."], "values": {"anisotropy_constant_MJ_per_m3": 0.046, "anisotropy_energy_meV_per_magnetic_atom": 0.0087, "easy_axis": "c", "direction_is_clear_of_the_k_point_error": true, "anisotropy_field_T": 0.21, "magnetic_hardness_parameter": 0.43, "bound_on_the_energy_product_kJ_per_m3": 58, "spin_magnetisation_T": 0.56, "orbital_moments_μB": {"spins along c": {"Zr": -0.028, "Ti1": -0.009, "Ti2": -0.01, "Mn1": 0.007, "Mn2": 0.002, "Mn3": 0.011}, "spins along a": {"Zr": -0.018, "Ti1": -0.01, "Ti2": -0.01, "Mn1": 0.009, "Mn2": 0.003, "Mn3": 0.011}}}, "structure": {"cell": {"a": 3.05, "c": 16.294}, "sites": [["Zr", "1a", 0, 0, 0], ["Ti", "2g", 0, 0, 0.223], ["Ti", "2g", 0, 0, 0.4025], ["Mn", "1d", 0.5, 0.5, 0.5], ["Mn", "2h", 0.5, 0.5, 0.1237], ["Mn", "2h", 0.5, 0.5, 0.313]], "relaxed_in": "r²SCAN", "starting_structure": "a calculated one from the Alexandria database"}, "ground_state": {"method": "r²SCAN", "program": "dft", "energy_above_hull_meV_per_atom": 25, "magnetic_order": "ferrimagnetic"}, "notes_on_the_results": {"notes": ["Spin–orbit coupling is added to the collinear state by second variation. In r²SCAN the spin moments within atomic spheres are Zr −0.68, Ti1 −0.89, Ti2 −0.85, Mn1 2.84, Mn2 3.38, Mn3 1.81 μB. The magnetic atoms are taken to be those of Mn1, Mn2 and Mn3.", "The easy axis is c. Spins at right angles to it, along a, cost 0.0087 meV per magnetic atom more, so K = 0.046 MJ/m³, to within about 0.013 from the k-points and how they are summed.", "In meV per magnetic atom, the energy along a less that along c is made of +0.0350 from spin–orbit coupling in second variation with smearing, −0.0051 from removing the smearing and −0.0212 from the dipolar fields between the atoms (without a sample's shape). Half the change in each element's spin–orbit energy is Zr +0.0255, Ti −0.0004, Mn +0.0091. That splits what two elements cause together equally between them, and would add up to the first part if second order were exact.", "Orbital moments are means over a site's atoms, projected on orthogonalised (Löwdin) atomic orbitals, in second variation, and positive where parallel to the atom's spin.", "The dipolar part is summed over the spin density of the run without spin–orbit coupling. It leaves out each atom's field on itself, taking an atom to be all the points that lie nearest to it. With touching spheres as the atoms, it would be −0.0204 meV per magnetic atom, in place of −0.0212.", "In its projected form, r²SCAN sees the spin density only along the direction that is being tested, so a tilt of the spins away from that direction has no exchange field.", "The finest k-mesh has 2,304 points. The directions' energies are summed on it by tetrahedra, which have no smearing but converge more slowly with the k-mesh. The density, the spin and orbital moments and the elements' shares have a Gaussian smearing of 0.1 eV. The PAW data and the cutoff, of 528 eV, are the defaults of the DFT code."]}, "run_times": {"this_property": ["r²SCAN single point (10 atoms, 288 k-points, spin-polarised): 26 s on 4 vCPUs (Intel Xeon).", "NumPy and SciPy, dipolar sum over the spin density: 6 s on 4 vCPUs (Intel Xeon).", "r²SCAN single point with force-theorem magnetic anisotropy, continued from the converged state (10 atoms, 288 k-points, 2,304-point k-mesh for the non-self-consistent bands, spin-polarised): 2.9 min on 4 vCPUs (Intel Xeon).", "Together these used 14 vCPU-minutes."]}}